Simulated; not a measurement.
{"formula": "Hf3Zr4Fe2", "space_group": "P-1", "property": "orbital make-up of the electronic states", "method": {"name": "r²SCAN, with Löwdin's projections of the states", "program": "our DFT code", "known_error": "In our tests on 61 crystals, our DFT code and VASP agreed within 0.05 eV on a centre and 1 point on a share nine times in ten, but another choice of orbitals often changes a share by 10 to 60% of itself, and typically moves a centre by 0.1 eV, or by 0.3 for an early metal's d and 0.7 for a metal's p."}, "notes": ["Our DFT code projects the states on free atoms' orbitals, made orthogonal by Löwdin's method, and our own script averages over energy, so counts and shares are approximate.", "A shell's centre is the mean energy of the middle 80% of its filled states, over all its element's atoms, and its marks are the means around their 10% and 90% points. Its count includes its share of the bonds, so a formally empty shell has one too.", "Energies are from the Fermi level, and states are counted down to −12 eV, or −17 for Hf 5d and Zr 4d. A shell may have gaps between its marks, so its centre is a mean and needn't be a level. Weight in a distant band can pull a mark far out, and the centre too.", "Densities of states are of both spins, and are converged to about 5%, except beside narrow peaks and in dips. Those at the Fermi level are averaged over about 0.1 eV, so beside a steep edge they take in its tail.", "The rest of the states lies in shells that aren't named, such as most elements' outer s, or in no orbital, as between the atoms. Most metals' empty p shells aren't projected on, so their neighbours' counts and shares take in part of that weight.", "These states are calculated without spin–orbit coupling, which would split Hf 5d.", "The remaining notes are on the crystal's structure and ground state.", "r²SCAN puts the magnetic metals Cr, Fe and Co too low in energy beside many of their compounds, so one that has been made can seem unstable, most of all where that element is among its competing phases.", "r²SCAN can give a metal moments that are too large, or that the real one lacks, and can choose the wrong order."], "values": {"filled_shells": {"Hf 5d": {"electrons_per_atom": 3.1, "centre_eV": -1.72, "lower_mark_eV": -3.3, "upper_mark_eV": -0.4}, "Zr 4d": {"electrons_per_atom": 3.1, "centre_eV": -1.5, "lower_mark_eV": -3.2, "upper_mark_eV": -0.3}, "Fe 3d": {"electrons_per_atom": 6.9, "centre_eV": -1.91, "lower_mark_eV": -3.1, "upper_mark_eV": -0.6}}, "states_at_the_fermi_level_per_eV_per_atom": 0.98, "mean_states_per_eV_per_atom_in_ranges_from_the_fermi_level": {"−1.5 to 0 eV": 1.33, "−0.3 to 0 eV": 1.02, "0 to 0.3 eV": 1.01, "0 to 1.5 eV": 1.03}, "shares_at_the_fermi_level_percent": {"Zr 4d": 41, "Hf 5d": 28, "Fe 3d": 16, "the rest": 14}, "states_at_the_fermi_level_per_eV_per_atom_of_its_element": {"Hf 5d": 0.83, "Zr 4d": 0.91, "Fe 3d": 0.71}}, "structure": {"cell": {"a": 4.98, "b": 5.52, "c": 7.067, "alpha": 97.95, "beta": 96.61, "gamma": 108}, "sites": [["Hf", "1a", 0, 0, 0], ["Hf", "2i", 0.4063, 0.026, 0.6936], ["Zr", "2i", 0.2061, 0.4034, 0.3752], ["Zr", "2i", 0.285, 0.5775, 0.9226], ["Fe", "2i", 0.0692, 0.8489, 0.3432]], "relaxed_in": "r²SCAN", "starting_structure": "a calculated one from the Alexandria database"}, "ground_state": {"method": "r²SCAN", "program": "our DFT code", "energy_above_hull_meV_per_atom": 167, "magnetic_order": "antiferromagnetic"}, "notes_on_the_results": {"notes": ["Within 1.5 eV of the Fermi level the density of states, per eV and atom and averaged over about 0.1 eV, is highest (1.65) at −1.05 eV. Within 1.5 eV of the Fermi level it is lowest (0.93) at +0.75 eV."]}, "run_times": {"this_property": ["Our DFT code, r²SCAN single point with density of states (18 atoms, 140 k-points, 980-point k-mesh for the density of states, spin-polarised): 16 min on 16 vCPUs (Intel Xeon)."]}}